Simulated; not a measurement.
{"formula": "C9H10EuNO12", "space_group": "P-1", "property": "Bader charges", "method": {"name": "r²SCAN+rVV10, with Bader's analysis of the density", "program": "our DFT code", "known_error": "In our tests on over 100 crystals, our DFT code's and VASP's mean charges of an element differed by 0.01 e in the median, and by about 0.3 e at most, in perchlorates, where our DFT code's match a calculation with all the electrons."}, "notes": ["Sites are numbered by element in the order of the structure's list, and are given only where an element's atoms differ by 0.05 e or more.", "A Bader charge is not an oxidation state: in a salt it's usually smaller, and in an alloy it also counts how the atoms share the space.", "Our own script averages the atoms' charges, and gives any maximum of the density on a bond between two like atoms of a non-metal or metalloid to those atoms.", "The remaining notes are on the crystal's structure and ground state.", "r²SCAN puts Eu's filled 4f levels too high, which narrows the gap of a compound of divalent Eu or closes it, and its volume can be 5% too small. It also binds trivalent Eu too weakly, by about 0.6 eV for each Eu atom beyond its usual error, in our test against measurement.", "Beside the open 4f shell of trivalent Ce, Eu or Yb, the gap in r²SCAN+rVV10 usually opens at the 4f levels, and was 4 to 8 times too narrow in our tests on five oxides.", "r²SCAN+rVV10 can choose the wrong magnetic order, or give one to a crystal that really has none."], "caution": "The crystal's structure or ground state is in some doubt; see the notes after the results.", "values": {"mean_charges_e": {"N": -1.34, "H": 0.59, "Eu": 2.23, "C": 0.92, "O": -1.26}, "charges_of_unlike_sites_e": {"H1": 0.65, "H2": 0.67, "H3": 0.64, "H4": 0.64, "H5": 0.1, "H6": 0.65, "H7": 0.64, "H8": 0.64, "H9": 0.64, "H10": 0.64, "C1": 1.78, "C2": 0.59, "C3": 0.6, "C4": 0.01, "C5": 1.78, "C6": 1.77, "C7": -0.01, "C8": 0.02, "C9": 1.77, "O1": -1.24, "O2": -1.23, "O3": -1.23, "O4": -1.26, "O5": -1.27, "O6": -1.26, "O7": -1.26, "O8": -1.27, "O9": -1.28, "O10": -1.26, "O11": -1.27, "O12": -1.28}, "mean_basin_volumes_Å3": {"N": 12.8, "H": 2.2, "Eu": 14.6, "C": 7.1, "O": 16.6}}, "structure": {"cell": {"a": 8.688, "b": 9.438, "c": 8.945, "alpha": 75.24, "beta": 86.19, "gamma": 66.82}, "sites": [["N", "2i", 0.0491, 0.2379, 0.4469], ["H", "2i", 0.2107, 0.95, 0.924], ["H", "2i", 0.2131, 0.6489, -0.0018], ["H", "2i", 0.2417, 1.0055, 0.0653], ["H", "2i", 0.3618, 0.608, 0.8229], ["H", "2i", 0.3666, 0.6924, 0.3479], ["H", "2i", 0.3063, 0.2621, -0.0659], ["H", "2i", 0.3346, 0.4555, 0.9327], ["H", "2i", 0.4097, 0.0295, 0.849], ["H", "2i", 0.4375, 0.1337, 0.6879], ["H", "2i", 0.5057, 0.8112, 1.004], ["Eu", "2i", 0.3224, 0.1864, 0.3115], ["C", "2i", -0.0117, 0.1187, 0.2652], ["C", "2i", 0.0227, 0.2976, 0.5701], ["C", "2i", 0.0651, 0.8015, 0.6035], ["C", "2i", 0.1275, 0.6723, 0.354], ["C", "2i", 0.1587, 0.6065, 0.2145], ["C", "2i", 0.1744, 0.3055, 0.6335], ["C", "2i", 0.2181, 0.7784, 0.5328], ["C", "2i", 0.2494, 0.7111, 0.4067], ["C", "2i", 0.35, 0.8209, 0.5878], ["O", "2i", 0.1017, 0.9408, 0.7728], ["O", "2i", 0.1694, 0.3265, 0.7649], ["O", "2i", 0.1666, 0.7073, 0.0904], ["O", "2i", 0.128, 0.1161, 0.2079], ["O", "2i", 0.186, 0.4658, 0.2234], ["O", "2i", 0.2978, 0.9584, 0.981], ["O", "2i", 0.2819, 0.5704, 0.886], ["O", "2i", 0.3022, 0.2765, 0.5485], ["O", "2i", 0.3695, 0.9448, 0.5156], ["O", "2i", 0.4485, 0.7216, 0.6986], ["O", "2i", 0.3793, 0.2562, 0.0168], ["O", "2i", 0.4954, 0.0408, 0.7732]], "relaxed_in": "r²SCAN+rVV10", "starting_structure": "a measured one from the Crystallography Open Database"}, "ground_state": {"method": "r²SCAN+rVV10", "program": "our DFT code", "energy_above_hull_meV_per_atom": 112, "magnetic_order": "ferromagnetic", "kind_of_order_is_decided_in_this_method": false}, "notes_on_the_results": {"notes": ["The basins leave out 4% of the cell, where the density is under 0.001 electrons per bohr³.", "The remaining notes are on the crystal's structure and ground state.", "The crystal's relaxation moved far from the starting structure.", "Its Eu has a moment of about 6 μB, which marks it as trivalent, or nearly so. The real trivalent ion has no moment in its ground state, since its orbital moment, which is left out here, cancels its spin. r²SCAN+rVV10 also puts its one empty majority-spin 4f level at or just above the Fermi level, which closes any real gap or makes it far too narrow.", "The magnetic order is undecided, since the lowest states are too close to rank with confidence."]}, "run_times": {"this_property": ["Our DFT code, r²SCAN+rVV10 single point with Bader charges (66 atoms, 80 k-points, spin-polarised): 6.0 min on 16 vCPUs (AMD EPYC)."]}}